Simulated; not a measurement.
{"formula": "BaSr2Y6O12", "space_group": "P-6", "property": "dielectric response", "method": {"name": "r²SCAN perturbation theory, at 0 K", "program": "dft", "known_error": "In our tests against measurements, in r²SCAN, electronic permittivities of main-group and closed-shell compounds were typically 4% too high (65 crystals), and static ones from 20 to 40 were 16% off (20, mostly measured at room temperature)."}, "notes": ["The indices and the reflectance, at normal incidence, hold well below the gap and above the vibrations, and the polarisability is by Clausius and Mossotti's relation. A single permittivity is a mean over directions, and the single index and the reflectance follow from the mean electronic permittivity. The principal indices are listed lowest first, and the birefringence is their spread.", "Tensors have x along a and y in the plane of a and b, and a Born tensor is that of the atom at its site's listed position, with a row for each direction of the field. An element's sites are numbered in the structure's order.", "The listed frequencies are harmonic, at Γ and transverse, with each degenerate set given once. Stability away from Γ wasn't calculated.", "The static permittivity is for a cell that keeps its shape, so it leaves out any part from a piezoelectric strain.", "The remaining notes are on the crystal's structure and ground state.", "The gap in r²SCAN is typically 20 to 30% too narrow, by our tests."], "structure": {"cell": {"a": 10.29, "c": 3.437}, "sites": [["Ba", "1a", 0, 0, 0], ["Sr", "1c", "1/3", "2/3", 0], ["Sr", "1f", "2/3", "1/3", 0.5], ["Y", "3j", 0.3481, 0.0016, 0], ["Y", "3k", 0.0022, 0.6552, 0.5], ["O", "3j", 0.1153, 0.806, 0], ["O", "3j", 0.5219, 0.3932, 0], ["O", "3k", 0.1232, 0.5197, 0.5], ["O", "3k", 0.2798, 0.1011, 0.5]], "relaxed_in": "r²SCAN", "starting_structure": "a calculated one from the Materials Project"}, "values": {"static_permittivity": 22.2, "electronic_permittivity": 3.91, "ionic_permittivity": 18.3, "refractive_index": 1.98, "principal_refractive_indices": [1.97, 1.97, 1.994], "birefringence": 0.024, "reflectance_below_the_gap": 0.108, "electronic_polarisability_Å3_per_formula_unit": 37.1, "static_permittivity_tensor": [[23.4, 0, 0], [0, 23.4, 0], [0, 0, 19.8]], "electronic_permittivity_tensor": [[3.88, 0, 0], [0, 3.88, 0], [0, 0, 3.98]], "born_charges_e": [{"site": "Ba", "mean": 2.72, "tensor": [[3.05, 0.02, 0], [-0.02, 3.05, 0], [0, 0, 2.06]]}, {"site": "Sr1", "mean": 2.47, "tensor": [[2.43, 0.01, 0], [-0.01, 2.43, 0], [0, 0, 2.56]]}, {"site": "Sr2", "mean": 2.49, "tensor": [[2.39, 0.04, 0], [-0.04, 2.39, 0], [0, 0, 2.7]]}, {"site": "Y1", "mean": 3.76, "tensor": [[3.88, 0.1, 0], [0.12, 3.42, 0], [0, 0, 3.96]]}, {"site": "Y2", "mean": 3.72, "tensor": [[3.51, -0.25, 0], [-0.21, 3.58, 0], [0, 0, 4.06]]}, {"site": "O1", "mean": -2.55, "tensor": [[-2.22, -0.43, 0], [-0.43, -2.86, 0], [0, 0, -2.57]]}, {"site": "O2", "mean": -2.48, "tensor": [[-2.39, -0.04, 0], [-0.04, -2.41, 0], [0, 0, -2.65]]}, {"site": "O3", "mean": -2.47, "tensor": [[-2.3, 0.09, 0], [0.04, -2.47, 0], [0, 0, -2.66]]}, {"site": "O4", "mean": -2.53, "tensor": [[-2.34, 0.41, 0], [0.43, -2.64, 0], [0, 0, -2.59]]}], "infrared_active_frequencies_cm-1": [39, 77, 94, 96, 108, 114, 134, 152, 204, 220, 267, 269, 278, 307, 328, 341, 353, 409, 412, 427, 548, 603], "permittivity_that_each_adds": [0.87, 0.16, 6.91, 0.0, 0.0, 0.19, 0.02, 0.28, 0.08, 0.01, 4.17, 0.17, 2.09, 2.53, 0.04, 0.11, 0.04, 0.43, 0.15, 0.06, 0.01, 0.02], "other_optical_frequencies_cm-1": [101, 112, 112, 119, 155, 204, 213, 283, 310, 317, 349, 359, 389, 411, 458, 489, 500, 585], "highest_polar_longitudinal_frequency_cm-1": 614}, "ground_state": {"method": "r²SCAN", "program": "dft", "energy_above_hull_meV_per_atom": 16, "magnetic_order": "none"}, "notes_on_the_results": {"notes": ["Of the 18.3 that the ions add to the mean permittivity, 6.91 comes from the vibration at 94 cm⁻¹ (kinetic energy 42% O, 24% Ba, 21% Y and 12% Sr), 4.17 from that at 267 cm⁻¹ (81% O and 15% Y) and 2.53 from that at 307 cm⁻¹ (83% O and 16% Y). The lowest vibration that adds 0.1 or more is at 39 cm⁻¹ (86% Ba), and adds 0.87. The polar vibrations' mean frequency, weighted by what each adds and taken over inverse squares, is 109 cm⁻¹.", "The lowest optical vibration's kinetic energy is 86% Ba, and the highest one's 94% O."]}, "run_times": {"this_property": ["r²SCAN DFPT Γ-point phonons, permittivity and Born charges with their ground state (21 atoms, 63 k-points, further k-points of its own for the field's response): 71 s on 16 vCPUs (AMD EPYC)."]}}